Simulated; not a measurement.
{"pair": "Cr–Ag", "atomic_numbers": [24, 47], "series": ["Short-range repulsion between Cr and another atom", "Short-range repulsion between Ag and another atom"], "about": "The energy of two neutral atoms as they're pushed together, over that of the separate atoms in the same method. It sets how an ion scatters and slows in plasma etching, sputtering and implantation. Each value is that of the lowest electronic state found with the nuclei at rest. A real collision can be too fast to stay in that state, and can eject electrons, and in a solid the neighbours change the last few eV.", "method": "All-electron calculations in PySCF, spin-unrestricted, with scalar relativity (spin-free X2C), Gaussian nuclei, density fitting and no spin–orbit coupling. The basis is Dyall's uncontracted all-electron triple-zeta one, to which we added even-tempered diffuse functions, and d and f functions in its gaps. It has no counterpoise correction. Of the functionals, r²SCAN is the main one, and only ωB97M-V has a term for dispersion.", "search": "At each distance r²SCAN searched the spins and the numbers of filled σ, π, δ and φ orbitals, in the like double-zeta basis, with real orbitals and the symmetry C2v. It moved one electron at a time, tried the neighbouring distances' configurations and orbitals, and tried opposite spins on the two atoms. The other methods ranked up to twelve of its configurations within 2 eV of its lowest, in that basis. Its own lowest few and each of theirs were then run in the triple-zeta basis, where each method gives its lowest. They all start from r²SCAN's orbitals, so they can miss a state that it puts higher or lacks, as where Hartree–Fock would part the two spins further, or slide into another of the same symmetry. No solution's stability was tested, so one may be a saddle point, and too high. For each free atom, up to eight within 2 eV were run in every method. A d-block atom was also run from every high-spin filling of its s and d orbitals, and of their hybrids. Under about 100 eV, Hartree–Fock then made a like search of its own for the pair, and gives the lower of its two results. MP2 and CCSD(T) weren't run on that search's states.", "correlated_methods": "CCSD(T) is unrestricted MP2 in the triple-zeta basis, plus the difference between CCSD(T) and MP2 in the double-zeta one, without its highest empty orbitals. For the pair it's the lowest over the configurations that are lowest in r²SCAN, ωB97M-V or MP2. A run with an amplitude over 0.6 has broken down, and isn't counted, for the pair or for an atom. CCSD(T) also needs the same Hartree–Fock determinant in both bases. So under 100 eV it isn't given where a jump in the difference between their MP2 correlation energies suggests otherwise, as at about 0.2% of points. MP2 and CCSD(T) correlate the outer 33 of the 71 electrons, and are given only at distances where a gap still lies between those and the rest. In MP2 tests of four heavy pairs that freeze shallow shells, that raised the repulsion by up to 4% at 20 to 110 eV, and by up to 16% at a few eV.", "formulas": "ZBL, Kr–C and Molière aren't calculations of this pair. They're the general screened Coulomb formulas that simulators of sputtering and implantation use, with the last two on Firsov's screening length, as in SDTrimSP's manual (Mutzke et al., report IPP 2019-02).", "numerical_checks": "A sample of 89 pairs was searched again, about twice as widely. Atoms with open d shells are the hardest to search, and there is one such atom in 39 of those pairs, and two in 14. Of the sample's 1845 distances, the second search was over 0.05 eV lower at 5 (at worst by 0.08 eV, for Mg–La at 2.2 Å, or 4% of its energy of 2.11 eV), and the first at 4 (at worst by 0.12 eV, for Br–Zr at 2 Å, or 7.1% of its energy of -1.67 eV). At 24 test geometries of 12 pairs, a much finer grid, exact integrals on the same density, and dropping fewer nearly dependent functions each moved r²SCAN's repulsion by at most 0.004 eV, and at most 0.7%.", "lab_check": "This sort of pair hasn't been checked against measurements, which we have only for pairs of noble gases. Pairs of noble gases missed our check against 26 curves of 14 pairs, which were fitted to the scattering of fast beams between 1954 and 1974, and mostly come from one review (Leonas, Sov. Phys. Usp. 15, 266 (1973)). At the middles of those curves, from 0.4 to 78 eV, r²SCAN's closest approach is off by a mean 5.4% (the mark was 5%, the signed mean is +3.7% and the worst 13%), CCSD(T)'s by 5.4% and the ZBL formula's by 9.7%. In its changes between pairs, of a mean 0.61 Å, r²SCAN is off by 21% (the mark was a third), with the right sign in 219 of the 222 over 0.1 Å.", "doubts": ["Some of these results are doubtful; see the notes after them."], "free_atoms_in_r²SCAN": {"Cr": {"spin": 6, "highest_filled_level_eV": -3.82}, "Ag": {"spin": 1, "highest_filled_level_eV": -4.94}}, "energies_eV": [{"distance_Å": 0.25, "r²SCAN": 11460.9, "LDA": 11433.9, "PBE0": 11454.9, "ωB97M-V": 11460.4, "Hartree–Fock": 11474.3, "ZBL": 11495.4, "Kr–C": 11185.6, "Molière": 11243.9}, {"distance_Å": 0.3, "r²SCAN": 7394.0, "LDA": 7373.8, "PBE0": 7389.7, "ωB97M-V": 7393.5, "Hartree–Fock": 7403.2, "MP2": 7398.9, "CCSD(T)": 7399.5, "ZBL": 7429.6, "Kr–C": 7266.9, "Molière": 7580.0}, {"distance_Å": 0.35, "r²SCAN": 4969.0, "LDA": 4953.0, "PBE0": 4966.0, "ωB97M-V": 4969.0, "Hartree–Fock": 4976.4, "MP2": 4972.2, "CCSD(T)": 4973.0, "ZBL": 5013.9, "Kr–C": 4917.6, "Molière": 5346.6}, {"distance_Å": 0.4, "r²SCAN": 3466.6, "LDA": 3453.0, "PBE0": 3464.2, "ωB97M-V": 3466.7, "Hartree–Fock": 3472.8, "MP2": 3469.5, "CCSD(T)": 3470.0, "ZBL": 3499.8, "Kr–C": 3433.4, "Molière": 3892.7}, {"distance_Å": 0.45, "r²SCAN": 2490.7, "LDA": 2478.9, "PBE0": 2488.7, "ωB97M-V": 2491.0, "Hartree–Fock": 2496.3, "MP2": 2493.6, "CCSD(T)": 2494.0, "ZBL": 2510.1, "Kr–C": 2458.2, "Molière": 2899.4}, {"distance_Å": 0.5, "r²SCAN": 1839.6, "LDA": 1829.5, "PBE0": 1838.2, "ωB97M-V": 1840.2, "Hartree–Fock": 1845.4, "MP2": 1842.5, "CCSD(T)": 1843.0, "ZBL": 1840.6, "Kr–C": 1797.0, "Molière": 2196.1}, {"distance_Å": 0.6, "r²SCAN": 1017.2, "LDA": 1009.3, "PBE0": 1016.1, "ωB97M-V": 1017.5, "Hartree–Fock": 1021.9, "MP2": 1018.1, "CCSD(T)": 1018.9, "ZBL": 1042.4, "Kr–C": 1009.8, "Molière": 1305.3}, {"distance_Å": 0.7, "r²SCAN": 563.7, "LDA": 558.4, "PBE0": 563.1, "ωB97M-V": 564.2, "Hartree–Fock": 567.6, "MP2": 564.1, "CCSD(T)": 564.7, "ZBL": 622.1, "Kr–C": 597.9, "Molière": 801.5}, {"distance_Å": 0.8, "r²SCAN": 328.9, "LDA": 324.9, "PBE0": 328.7, "ωB97M-V": 329.5, "Hartree–Fock": 332.9, "MP2": 328.8, "CCSD(T)": 329.7, "ZBL": 386.0, "Kr–C": 368.0, "Molière": 503.2}, {"distance_Å": 0.9, "r²SCAN": 201.1, "LDA": 197.8, "PBE0": 201.2, "ωB97M-V": 201.7, "Hartree–Fock": 205.5, "MP2": 200.6, "CCSD(T)": 201.7, "ZBL": 246.8, "Kr–C": 233.3, "Molière": 321.1}, {"distance_Å": 1.0, "r²SCAN": 127.0, "LDA": 124.1, "PBE0": 127.2, "ωB97M-V": 127.6, "Hartree–Fock": 131.7, "MP2": 126.2, "CCSD(T)": 127.4, "ZBL": 161.7, "Kr–C": 151.2, "Molière": 207.5}, {"distance_Å": 1.1, "r²SCAN": 81.97, "LDA": 79.04, "PBE0": 82.26, "ωB97M-V": 82.45, "Hartree–Fock": 86.91, "MP2": 80.64, "CCSD(T)": 82.23, "ZBL": 108.3, "Kr–C": 99.63, "Molière": 135.5}, {"distance_Å": 1.2, "r²SCAN": 53.97, "LDA": 50.95, "PBE0": 54.36, "ωB97M-V": 54.3, "Hartree–Fock": 59.24, "MP2": 52.3, "CCSD(T)": 54.03, "ZBL": 73.87, "Kr–C": 66.53, "Molière": 89.19}, {"distance_Å": 1.3, "r²SCAN": 35.53, "LDA": 33.24, "PBE0": 36.22, "ωB97M-V": 36.37, "Hartree–Fock": 40.43, "MP2": 34.84, "CCSD(T)": 35.99, "ZBL": 51.26, "Kr–C": 44.88, "Molière": 59.13}, {"distance_Å": 1.4, "r²SCAN": 22.82, "LDA": 20.87, "PBE0": 23.52, "ωB97M-V": 23.67, "Hartree–Fock": 27.22, "MP2": 22.9, "CCSD(T)": 23.24, "ZBL": 36.12, "Kr–C": 30.52, "Molière": 39.43}, {"distance_Å": 1.5, "r²SCAN": 14.61, "LDA": 12.88, "PBE0": 15.31, "ωB97M-V": 15.4, "Hartree–Fock": 18.53, "MP2": 14.98, "CCSD(T)": 15.0, "ZBL": 25.82, "Kr–C": 20.89, "Molière": 26.43}, {"distance_Å": 1.6, "r²SCAN": 9.229, "LDA": 7.666, "PBE0": 9.891, "ωB97M-V": 9.936, "Hartree–Fock": 12.78, "MP2": 9.855, "CCSD(T)": 9.619, "ZBL": 18.7, "Kr–C": 14.38, "Molière": 17.8}, {"distance_Å": 1.8, "r²SCAN": 3.213, "LDA": 1.944, "PBE0": 3.671, "ωB97M-V": 3.617, "Hartree–Fock": 5.987, "MP2": 3.459, "CCSD(T)": 3.334, "ZBL": 10.16, "Kr–C": 6.906, "Molière": 8.158}, {"distance_Å": 2.0, "r²SCAN": 0.462, "LDA": -0.56, "PBE0": 0.757, "ωB97M-V": 0.63, "Hartree–Fock": 2.578, "MP2": 0.52, "CCSD(T)": 0.44, "ZBL": 5.74, "Kr–C": 3.361, "Molière": 3.787}, {"distance_Å": 2.2, "r²SCAN": -0.739, "LDA": -1.574, "PBE0": -0.542, "ωB97M-V": -0.709, "Hartree–Fock": 0.965, "MP2": -0.748, "CCSD(T)": -0.825, "ZBL": 3.346, "Kr–C": 1.654, "Molière": 1.776}, {"distance_Å": 2.4, "r²SCAN": -1.182, "LDA": -1.878, "PBE0": -1.048, "ωB97M-V": -1.229, "Hartree–Fock": 0.218, "MP2": -1.195, "CCSD(T)": -1.288, "ZBL": 1.999, "Kr–C": 0.821, "Molière": 0.84}], "closest_approach": {"about": "The turning point of a head-on collision with that energy in the centre-of-mass frame, by interpolating each method's energies.", "values": [{"energy_eV": 1, "distance_Å": {"r²SCAN": 1.945, "LDA": 1.857, "PBE0": 1.975, "ωB97M-V": 1.964, "Hartree–Fock": 2.194, "MP2": 1.953, "CCSD(T)": 1.946, "ZBL": 2.681, "Kr–C": 2.343, "Molière": 2.353}, "formulas'_errors_in_%_of_r²SCAN's_distance": {"ZBL": 37.8, "Kr–C": 20.5, "Molière": 21.0}, "of_the_methods_but_Hartree–Fock": {"spread_in_%_of_r²SCAN's_distance": 6.1, "against_ZBL": "all stop the atoms closer together"}}, {"energy_eV": 3, "distance_Å": {"r²SCAN": 1.811, "LDA": 1.748, "PBE0": 1.834, "ωB97M-V": 1.831, "Hartree–Fock": 1.966, "MP2": 1.823, "CCSD(T)": 1.817, "ZBL": 2.242, "Kr–C": 2.032, "Molière": 2.061}, "formulas'_errors_in_%_of_r²SCAN's_distance": {"ZBL": 23.8, "Kr–C": 12.2, "Molière": 13.8}, "of_the_methods_but_Hartree–Fock": {"spread_in_%_of_r²SCAN's_distance": 4.8, "against_ZBL": "all stop the atoms closer together"}}, {"energy_eV": 10, "distance_Å": {"r²SCAN": 1.583, "LDA": 1.55, "PBE0": 1.598, "ωB97M-V": 1.599, "Hartree–Fock": 1.666, "MP2": 1.597, "CCSD(T)": 1.592, "ZBL": 1.805, "Kr–C": 1.699, "Molière": 1.747}, "formulas'_errors_in_%_of_r²SCAN's_distance": {"ZBL": 14.1, "Kr–C": 7.3, "Molière": 10.4}, "of_the_methods_but_Hartree–Fock": {"spread_in_%_of_r²SCAN's_distance": 3.1, "against_ZBL": "all stop the atoms closer together"}}, {"energy_eV": 30, "distance_Å": {"r²SCAN": 1.339, "LDA": 1.323, "PBE0": 1.344, "ωB97M-V": 1.345, "Hartree–Fock": 1.375, "MP2": 1.336, "CCSD(T)": 1.342, "ZBL": 1.455, "Kr–C": 1.405, "Molière": 1.468}, "formulas'_errors_in_%_of_r²SCAN's_distance": {"ZBL": 8.7, "Kr–C": 4.9, "Molière": 9.7}, "of_the_methods_but_Hartree–Fock": {"spread_in_%_of_r²SCAN's_distance": 1.7, "against_ZBL": "all stop the atoms closer together"}}, {"energy_eV": 100, "distance_Å": {"r²SCAN": 1.054, "LDA": 1.047, "PBE0": 1.055, "ωB97M-V": 1.055, "Hartree–Fock": 1.065, "MP2": 1.052, "CCSD(T)": 1.055, "ZBL": 1.12, "Kr–C": 1.099, "Molière": 1.172}, "formulas'_errors_in_%_of_r²SCAN's_distance": {"ZBL": 6.3, "Kr–C": 4.3, "Molière": 11.2}, "of_the_methods_but_Hartree–Fock": {"spread_in_%_of_r²SCAN's_distance": 0.7, "against_ZBL": "all stop the atoms closer together"}}, {"energy_eV": 300, "distance_Å": {"r²SCAN": 0.818, "LDA": 0.816, "PBE0": 0.818, "ωB97M-V": 0.819, "Hartree–Fock": 0.821, "MP2": 0.818, "CCSD(T)": 0.819, "ZBL": 0.856, "Kr–C": 0.844, "Molière": 0.915}, "formulas'_errors_in_%_of_r²SCAN's_distance": {"ZBL": 4.6, "Kr–C": 3.2, "Molière": 11.9}, "of_the_methods_but_Hartree–Fock": {"spread_in_%_of_r²SCAN's_distance": 0.4, "against_ZBL": "all stop the atoms closer together"}}, {"energy_eV": 1000, "distance_Å": {"r²SCAN": 0.603, "LDA": 0.602, "PBE0": 0.603, "ωB97M-V": 0.603, "Hartree–Fock": 0.604, "MP2": 0.603, "CCSD(T)": 0.603, "ZBL": 0.608, "Kr–C": 0.602, "Molière": 0.654}, "formulas'_errors_in_%_of_r²SCAN's_distance": {"ZBL": 0.8, "Kr–C": -0.2, "Molière": 8.5}, "of_the_methods_but_Hartree–Fock": {"spread_in_%_of_r²SCAN's_distance": 0.3, "against_ZBL": "all stop the atoms closer together"}}, {"energy_eV": 3000, "distance_Å": {"r²SCAN": 0.4213, "LDA": 0.4207, "PBE0": 0.4212, "ωB97M-V": 0.4213, "Hartree–Fock": 0.4216, "MP2": 0.4215, "CCSD(T)": 0.4215, "ZBL": 0.4227, "Kr–C": 0.4198, "Molière": 0.444}, "formulas'_errors_in_%_of_r²SCAN's_distance": {"ZBL": 0.3, "Kr–C": -0.4, "Molière": 5.4}, "of_the_methods_but_Hartree–Fock": {"spread_in_%_of_r²SCAN's_distance": 0.2, "against_ZBL": "all stop the atoms closer together"}}]}, "momentum_transfer_cross_section": {"about": "The classical scattering integral of 1 − cos θ over the impact area, at that energy in the centre-of-mass frame, by our own quadrature. A calculated curve counts only where it's positive, so the pair's attraction is left out. The nuclear stopping is the energy that the moving atom loses to one at rest, integrated over the impact area, and so is that area times half its loss in a head-on collision. It's for the elements' mean masses, and leaves out electronic stopping.", "values": [{"energy_eV": 100, "area_Å²": {"r²SCAN": 4.09, "LDA": 4.02, "PBE0": 4.1, "ωB97M-V": 4.1, "Hartree–Fock": 4.21, "MP2": 4.05, "CCSD(T)": 4.09, "ZBL": 4.62, "Kr–C": 4.42, "Molière": 4.96}, "formulas'_errors_in_%_of_r²SCAN's_area": {"ZBL": 13.0, "Kr–C": 8.1, "Molière": 21.3}, "nuclear_stopping": {"Cr on Ag": {"energy_in_the_laboratory_eV": 148, "eV_Å²": {"r²SCAN": 266.0, "ZBL": 301.0}}, "Ag on Cr": {"energy_in_the_laboratory_eV": 307, "eV_Å²": {"r²SCAN": 552.0, "ZBL": 623.0}}}}, {"energy_eV": 300, "area_Å²": {"r²SCAN": 2.51, "LDA": 2.49, "PBE0": 2.51, "ωB97M-V": 2.51, "Hartree–Fock": 2.53, "MP2": 2.5, "CCSD(T)": 2.51, "ZBL": 2.77, "Kr–C": 2.69, "Molière": 3.13}, "formulas'_errors_in_%_of_r²SCAN's_area": {"ZBL": 10.3, "Kr–C": 7.3, "Molière": 24.8}, "nuclear_stopping": {"Cr on Ag": {"energy_in_the_laboratory_eV": 445, "eV_Å²": {"r²SCAN": 489.0, "ZBL": 540.0}}, "Ag on Cr": {"energy_in_the_laboratory_eV": 922, "eV_Å²": {"r²SCAN": 1020.0, "ZBL": 1120.0}}}}, {"energy_eV": 1000, "area_Å²": {"r²SCAN": 1.39, "LDA": 1.38, "PBE0": 1.38, "ωB97M-V": 1.39, "Hartree–Fock": 1.39, "MP2": 1.39, "CCSD(T)": 1.39, "ZBL": 1.45, "Kr–C": 1.42, "Molière": 1.69}, "formulas'_errors_in_%_of_r²SCAN's_area": {"ZBL": 4.8, "Kr–C": 2.7, "Molière": 21.8}, "nuclear_stopping": {"Cr on Ag": {"energy_in_the_laboratory_eV": 1482, "eV_Å²": {"r²SCAN": 902.0, "ZBL": 945.0}}, "Ag on Cr": {"energy_in_the_laboratory_eV": 3075, "eV_Å²": {"r²SCAN": 1870.0, "ZBL": 1960.0}}}}, {"energy_eV": 3000, "area_Å²": {"r²SCAN": 0.733, "LDA": 0.73, "PBE0": 0.732, "ωB97M-V": 0.733, "Hartree–Fock": 0.733, "MP2": 0.733, "CCSD(T)": 0.733, "ZBL": 0.735, "Kr–C": 0.724, "Molière": 0.837}, "formulas'_errors_in_%_of_r²SCAN's_area": {"ZBL": 0.4, "Kr–C": -1.2, "Molière": 14.3}, "nuclear_stopping": {"Cr on Ag": {"energy_in_the_laboratory_eV": 4446, "eV_Å²": {"r²SCAN": 1430.0, "ZBL": 1440.0}}, "Ag on Cr": {"energy_in_the_laboratory_eV": 9224, "eV_Å²": {"r²SCAN": 2970.0, "ZBL": 2980.0}}}}]}, "electronic_states": {"about": "In r²SCAN. The screening is the energy as a share of the bare nuclei's repulsion. The spin is the excess of electrons with one spin over those with the other, or 2S. Where S² is well over S(S + 1), the determinant mixes several spin states, and its spin needn't be the true ground state's. Other methods' spins are given where their lowest configuration's differs. A dipole is positive if the second atom's end is. The next configuration's energy is over the lowest's, and is given only where one that was run lies within 1 eV. It has to differ in its numbers of σ, π, δ or φ electrons, or of doubly filled orbitals.", "values": [{"distance_Å": 0.25, "screening": 0.176, "electrons": "28 σ, 28 π, 12 δ, 3 φ", "spin": 1, "S²": 1.11, "highest_filled_level_eV": -1.33, "dipole_D": -0.43, "spin_in_other_methods": {"Hartree–Fock": 3}, "next_configuration_eV": 0.6, "starts_tried": 22}, {"distance_Å": 0.3, "screening": 0.137, "electrons": "30 σ, 29 π, 12 δ", "spin": 1, "S²": 0.75, "highest_filled_level_eV": -3.0, "dipole_D": 1.03, "starts_tried": 12}, {"distance_Å": 0.35, "screening": 0.107, "electrons": "29 σ, 30 π, 12 δ", "spin": 3, "S²": 3.75, "highest_filled_level_eV": -4.28, "dipole_D": 1.54, "next_configuration_eV": 0.71, "starts_tried": 13}, {"distance_Å": 0.4, "screening": 0.0854, "electrons": "29 σ, 30 π, 12 δ", "spin": 3, "S²": 3.75, "highest_filled_level_eV": -4.86, "dipole_D": 1.47, "starts_tried": 11}, {"distance_Å": 0.45, "screening": 0.069, "electrons": "29 σ, 30 π, 12 δ", "spin": 3, "S²": 3.76, "highest_filled_level_eV": -4.68, "dipole_D": 1.64, "starts_tried": 12}, {"distance_Å": 0.5, "screening": 0.0566, "electrons": "29 σ, 30 π, 12 δ", "spin": 3, "S²": 3.76, "highest_filled_level_eV": -4.31, "dipole_D": 1.99, "next_configuration_eV": 0.96, "starts_tried": 15}, {"distance_Å": 0.6, "screening": 0.0376, "electrons": "30 σ, 29 π, 12 δ", "spin": 1, "S²": 0.78, "highest_filled_level_eV": -3.16, "dipole_D": -2.75, "spin_in_other_methods": {"Hartree–Fock": 3}, "next_configuration_eV": 0.1, "starts_tried": 21}, {"distance_Å": 0.7, "screening": 0.0243, "electrons": "30 σ, 30 π, 11 δ", "spin": 3, "S²": 3.78, "highest_filled_level_eV": -4.01, "dipole_D": -2.25, "next_configuration_eV": 0.91, "starts_tried": 27}, {"distance_Å": 0.8, "screening": 0.0162, "electrons": "30 σ, 30 π, 11 δ", "spin": 3, "S²": 3.79, "highest_filled_level_eV": -3.95, "dipole_D": -2.24, "starts_tried": 25}, {"distance_Å": 0.9, "screening": 0.0111, "electrons": "30 σ, 30 π, 11 δ", "spin": 3, "S²": 3.8, "highest_filled_level_eV": -4.31, "dipole_D": -2.44, "starts_tried": 26}, {"distance_Å": 1.0, "screening": 0.00782, "electrons": "30 σ, 30 π, 11 δ", "spin": 3, "S²": 3.8, "highest_filled_level_eV": -4.33, "dipole_D": -2.61, "next_configuration_eV": 0.73, "starts_tried": 26}, {"distance_Å": 1.1, "screening": 0.00555, "electrons": "30 σ, 30 π, 11 δ", "spin": 3, "S²": 3.8, "highest_filled_level_eV": -4.24, "dipole_D": -2.62, "spin_in_other_methods": {"LDA": 1, "MP2": 1}, "next_configuration_eV": 0.28, "starts_tried": 25}, {"distance_Å": 1.2, "screening": 0.00399, "electrons": "31 σ, 29 π, 11 δ", "spin": 3, "S²": 3.76, "highest_filled_level_eV": -4.25, "dipole_D": -0.8, "spin_in_other_methods": {"LDA": 1, "PBE0": 1, "ωB97M-V": 1, "MP2": 1}, "next_configuration_eV": 0.02, "starts_tried": 27}, {"distance_Å": 1.3, "screening": 0.00284, "electrons": "31 σ, 30 π, 10 δ", "spin": 5, "S²": 8.77, "highest_filled_level_eV": -4.01, "dipole_D": -0.65, "spin_in_other_methods": {"LDA": 3, "ωB97M-V": 3, "MP2": 1, "CCSD(T)": 1}, "next_configuration_eV": 0.22, "starts_tried": 22}, {"distance_Å": 1.4, "screening": 0.00197, "electrons": "31 σ, 30 π, 10 δ", "spin": 5, "S²": 8.77, "highest_filled_level_eV": -3.98, "dipole_D": -0.9, "next_configuration_eV": 0.8, "starts_tried": 18}, {"distance_Å": 1.5, "screening": 0.00135, "electrons": "31 σ, 30 π, 10 δ", "spin": 5, "S²": 8.77, "highest_filled_level_eV": -3.94, "dipole_D": -1.19, "starts_tried": 18}, {"distance_Å": 1.6, "screening": 0.000909, "electrons": "31 σ, 30 π, 10 δ", "spin": 5, "S²": 8.78, "highest_filled_level_eV": -3.89, "dipole_D": -1.44, "starts_tried": 18}, {"distance_Å": 1.8, "screening": 0.000356, "electrons": "31 σ, 30 π, 10 δ", "spin": 5, "S²": 8.8, "highest_filled_level_eV": -3.87, "dipole_D": -1.57, "starts_tried": 16}, {"distance_Å": 2.0, "screening": 5.69e-05, "electrons": "31 σ, 30 π, 10 δ", "spin": 5, "S²": 8.84, "highest_filled_level_eV": -3.98, "dipole_D": -1.57, "starts_tried": 17}, {"distance_Å": 2.2, "screening": -0.0001, "electrons": "31 σ, 30 π, 10 δ", "spin": 5, "S²": 8.87, "highest_filled_level_eV": -4.11, "dipole_D": -1.6, "starts_tried": 17}, {"distance_Å": 2.4, "screening": -0.000175, "electrons": "31 σ, 30 π, 10 δ", "spin": 5, "S²": 8.91, "highest_filled_level_eV": -4.21, "dipole_D": -1.65, "starts_tried": 17}]}, "convergence_with_the_basis": [{"distance_Å": 0.4, "r²SCAN_eV": {"double_zeta": 3506.8, "triple_zeta": 3466.6, "quadruple_zeta": 3461.6}, "triple_over_quadruple_in_%": 0.1}, {"distance_Å": 0.8, "r²SCAN_eV": {"double_zeta": 337.4, "triple_zeta": 328.9, "quadruple_zeta": 327.5}, "triple_over_quadruple_in_%": 0.5}, {"distance_Å": 1.3, "r²SCAN_eV": {"double_zeta": 35.97, "triple_zeta": 35.53, "quadruple_zeta": 35.46}, "triple_over_quadruple_in_%": 0.2}, {"distance_Å": 1.8, "r²SCAN_eV": {"double_zeta": 3.154, "triple_zeta": 3.213, "quadruple_zeta": 3.208}, "triple_over_quadruple_in_%": 0.2}], "against_VASP": {"about": "How close VASP's PAW files can come. These are other runs than those above: r²SCAN without spin and with Fermi smearing of 0.3 eV, for the pair and its atoms, so that both codes treat spin and occupations alike. The values are free energies. VASP had its PBE-made files, a cubic box of 11 Å and the stated cutoff. Its error is against PySCF with all electrons, and includes those of its frozen cores, its overlapping spheres, its cutoff and its box, and that of PySCF's basis. The box's reached 3.5% in tests with Cs, at 3 eV. VASP's error is given as a percentage only where the all-electron repulsion is over 3 eV. A null is a run that didn't converge or finish, as VASP's may not where its spheres overlap far.", "values": [{"distance_Å": 0.9, "all_electrons_eV": 196.8, "VASP_eV": {"Cr and Ag at 400 eV": 62.52, "Cr_pv and Ag_pv at 400 eV": 208.3, "Cr_sv_GW and Ag_sv_GW at 900 eV": 271.1}, "error_in_%": {"Cr and Ag at 400 eV": -68.2, "Cr_pv and Ag_pv at 400 eV": 5.9, "Cr_sv_GW and Ag_sv_GW at 900 eV": 37.8}}, {"distance_Å": 1.0, "all_electrons_eV": 122.5, "VASP_eV": {"Cr and Ag at 400 eV": 36.98, "Cr_pv and Ag_pv at 400 eV": 120.8, "Cr_sv_GW and Ag_sv_GW at 900 eV": 153.9}, "error_in_%": {"Cr and Ag at 400 eV": -69.8, "Cr_pv and Ag_pv at 400 eV": -1.4, "Cr_sv_GW and Ag_sv_GW at 900 eV": 25.6}}, {"distance_Å": 1.1, "all_electrons_eV": 77.17, "VASP_eV": {"Cr and Ag at 400 eV": 23.06, "Cr_pv and Ag_pv at 400 eV": 71.54, "Cr_sv_GW and Ag_sv_GW at 900 eV": 88.76}, "error_in_%": {"Cr and Ag at 400 eV": -70.1, "Cr_pv and Ag_pv at 400 eV": -7.3, "Cr_sv_GW and Ag_sv_GW at 900 eV": 15.0}}, {"distance_Å": 1.2, "all_electrons_eV": 48.91, "VASP_eV": {"Cr and Ag at 400 eV": 15.76, "Cr_pv and Ag_pv at 400 eV": 44.4, "Cr_sv_GW and Ag_sv_GW at 900 eV": 53.17}, "error_in_%": {"Cr and Ag at 400 eV": -67.8, "Cr_pv and Ag_pv at 400 eV": -9.2, "Cr_sv_GW and Ag_sv_GW at 900 eV": 8.7}}, {"distance_Å": 1.3, "all_electrons_eV": 31.1, "VASP_eV": {"Cr and Ag at 400 eV": 11.66, "Cr_pv and Ag_pv at 400 eV": 28.87, "Cr_sv_GW and Ag_sv_GW at 900 eV": 32.7}, "error_in_%": {"Cr and Ag at 400 eV": -62.5, "Cr_pv and Ag_pv at 400 eV": -7.2, "Cr_sv_GW and Ag_sv_GW at 900 eV": 5.1}}, {"distance_Å": 1.4, "all_electrons_eV": 19.63, "VASP_eV": {"Cr and Ag at 400 eV": 8.96, "Cr_pv and Ag_pv at 400 eV": 19.24, "Cr_sv_GW and Ag_sv_GW at 900 eV": 20.2}, "error_in_%": {"Cr and Ag at 400 eV": -54.4, "Cr_pv and Ag_pv at 400 eV": -2.0, "Cr_sv_GW and Ag_sv_GW at 900 eV": 2.9}}, {"distance_Å": 1.5, "all_electrons_eV": 12.13, "VASP_eV": {"Cr and Ag at 400 eV": 6.804, "Cr_pv and Ag_pv at 400 eV": 12.67, "Cr_sv_GW and Ag_sv_GW at 900 eV": 12.33}, "error_in_%": {"Cr and Ag at 400 eV": -43.9, "Cr_pv and Ag_pv at 400 eV": 4.4, "Cr_sv_GW and Ag_sv_GW at 900 eV": 1.6}}, {"distance_Å": 1.6, "all_electrons_eV": 7.181, "VASP_eV": {"Cr and Ag at 400 eV": 4.803, "Cr_pv and Ag_pv at 400 eV": 7.886, "Cr_sv_GW and Ag_sv_GW at 900 eV": 7.267}, "error_in_%": {"Cr and Ag at 400 eV": -33.1, "Cr_pv and Ag_pv at 400 eV": 9.8, "Cr_sv_GW and Ag_sv_GW at 900 eV": 1.2}}, {"distance_Å": 1.8, "all_electrons_eV": 1.714, "VASP_eV": {"Cr and Ag at 400 eV": 1.328, "Cr_pv and Ag_pv at 400 eV": 2.011, "Cr_sv_GW and Ag_sv_GW at 900 eV": 1.754}}, {"distance_Å": 2.0, "all_electrons_eV": -0.659, "VASP_eV": {"Cr and Ag at 400 eV": -0.742, "Cr_pv and Ag_pv at 400 eV": -0.559, "Cr_sv_GW and Ag_sv_GW at 900 eV": -0.632}}, {"distance_Å": 2.2, "all_electrons_eV": -1.601, "VASP_eV": {"Cr and Ag at 400 eV": -1.63, "Cr_pv and Ag_pv at 400 eV": -1.546, "Cr_sv_GW and Ag_sv_GW at 900 eV": -1.57}}]}, "notes_on_the_results": {"doubts": ["At 1.8 Å a coupled-cluster amplitude is over 0.25, so one determinant describes the pair poorly, and MP2 and CCSD(T) are less sure there."]}, "run_times": ["a free atom's levels in PySCF, in r²SCAN and then Hartree–Fock, to choose its frozen core, 2 runs (1 atoms): 4 to 7 s each on 16 vCPUs (AMD EPYC).", "all-electron runs of a free atom in PySCF: a search of its configurations in r²SCAN, and then LDA, PBE0, ωB97M-V, Hartree–Fock, MP2 and CCSD(T), 2 runs (1 atoms): 36 to 135 s each on 16 vCPUs (AMD EPYC).", "all-electron runs of the pair at each distance in PySCF: a search of its configurations in r²SCAN, and then LDA, PBE0, ωB97M-V, Hartree–Fock, MP2 and CCSD(T) (2 atoms): 7,888 s on 32 vCPUs (AMD EPYC).", "a search of the pair's configurations, in all-electron Hartree–Fock in PySCF (2 atoms): 2,602 s on 16 vCPUs (AMD EPYC).", "all-electron runs of a free atom in PySCF, from each high-spin filling of its s and d orbitals: r²SCAN, LDA, PBE0, ωB97M-V, Hartree–Fock, MP2 and CCSD(T), 2 runs (1 atoms): 34 to 90 s each on 16 vCPUs (AMD EPYC).", "all-electron r²SCAN single points without spin in PySCF, of the pair and its atoms (2 atoms): 244 s on 16 vCPUs (AMD EPYC)."]}